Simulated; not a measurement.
{"formula": "InGa7Sb8", "space_group": "F-43m", "property": "effective masses", "method": {"name": "r²SCAN+rVV10 without spin–orbit coupling or phonons, as the bare bands' conductivity masses, averaged over each edge's carriers at 300 K", "program": "The DFT code and BoltzTraP2 26.3.1"}, "notes": ["The distance to the next band is the least at one k-point, among the states within 0.1 eV of the edge.", "A density-of-states mass gives the effective density of states at 300 K, and can lie under the conductivity mass where a band isn't parabolic.", "Spin–orbit coupling on its heavy atoms can change the masses markedly.", "Spin–orbit coupling splits a degenerate valence top, and in our tests on nine cubic crystals made the holes' density-of-states mass 1.8 times lighter.", "The calculated cell is nearly 8 copies of a smaller one. That folds the bands, so the next band can be the same one, brought from another wavevector.", "The remaining notes are on the crystal's structure and ground state.", "With spin–orbit coupling a gap in r²SCAN+rVV10 is usually too narrow, so it needn't be nearer the real one than the gap without."], "caution": "Some of these results are doubtful; see the notes after them.", "values": {"electron_mass_mₑ": 0.03, "electron_density_of_states_mass_mₑ": 0.025, "effective_density_of_conduction_states_at_300_K_per_cm3": 9.6e+16, "distance_to_the_next_conduction_band_eV": 0.26, "hole_mass_mₑ": 0.28, "hole_density_of_states_mass_mₑ": 1.0, "effective_density_of_valence_states_at_300_K_per_cm3": 2.5e+19, "distance_to_the_next_valence_band_eV": 0.0}, "structure": {"cell": {"a": 12.317}, "sites": [["In", "4a", 0, 0, 0], ["Ga", "4b", 0.5, 0.5, 0.5], ["Ga", "24g", 0.0002, 0.25, 0.25], ["Sb", "16e", 0.375, 0.375, 0.375], ["Sb", "16e", 0.8707, 0.8707, 0.8707]], "relaxed_in": "r²SCAN+rVV10", "starting_structure": "an ordered model of a disordered alloy, made by putting other elements into a structure from the Materials Project or the Crystallography Open Database and relaxing it with the learned potential PET-OMat"}, "ground_state": {"method": "r²SCAN+rVV10", "program": "dft", "energy_above_hull_meV_per_atom": 10, "magnetic_order": "none"}, "notes_on_the_results": {"notes": ["Three bands meet at the valence top.", "The remaining notes are on the crystal's structure and ground state.", "In r²SCAN+rVV10, a gap as narrow as this crystal's is often half the real one, or less."], "on_the_method": {"known_error": "Spin–orbit coupling takes much of this crystal's gap, so these masses can be far off, which our tests don't cover."}}, "run_times": {"this_property": ["r²SCAN+rVV10 single point with band energies (16 atoms, 4×4×4 k-mesh, bands at 10 k-points): 21 s on 4 vCPUs (AMD EPYC).", "r²SCAN+rVV10 single point with band energies, 5 runs (16 atoms, 4×4×4 k-mesh): from 26 s (bands at 57 k-points) to 63 s (bands at 320 k-points) on 16 vCPUs (AMD EPYC), summing to 3.8 min.", "BoltzTraP2, band interpolation and Boltzmann transport (16 atoms, 7 bands, 344 irreducible k-points): 5 s on 4 vCPUs (Intel Xeon).", "Together these used 62 vCPU-minutes."]}}